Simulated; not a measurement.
{"formula": "Ca2Rh2Ge", "space_group": "C2/c", "property": "relaxed structure and formation energy", "method": {"name": "r²SCAN", "program": "dft", "known_error": "On alloys and other crystals with few anions or none in our tests, it missed measured formation enthalpies by 0.05 eV per atom and volumes by 1.5% on average. Its competing phases and elements may have used one too. Put on one zero, their energies agreed within 0.13 meV per atom in nine of ten, but about one magnetic run in fifty ended in another state."}, "notes": ["A learned potential took the relaxation's first steps, and DFT finished it. No distortion of lower symmetry was looked for, except any that an order of spins or orbitals brings, so the crystal may be unstable against one.", "The hull is built from a list of measured and predicted phases of these elements, in the same method. Most of those were relaxed by a learned potential and then loosely by DFT, which in a few left the potential's cell as it was.", "In our tests the cohesive energies of 22 transition metals missed by 0.4 eV per atom on average, and a compound carries its elements' errors in proportion.", "The states at the Fermi level are averaged over about 0.1 eV.", "The formation energy is relative to fcc Ca, fcc Rh and diamond Ge.", "Our list of phases has no other structure of this formula, so none was compared."], "structure": {"cell": {"a": 9.867, "b": 5.689, "c": 7.483, "beta": 102.51}, "sites": [["Ca", "8f", 0.146, 0.1355, 0.1431], ["Rh", "8f", 0.132, 0.3594, 0.509], ["Ge", "4e", 0, 0.5934, 0.25]], "relaxed_in": "r²SCAN", "before_relaxation": {"source": "a calculated one from the Open Quantum Materials Database", "space_group": "C2/c", "cell": {"a": 9.984, "b": 5.717, "c": 7.533, "beta": 102.48}, "sites": [["Ca", "8f", 0.1463, 0.135, 0.1437], ["Rh", "8f", 0.1323, 0.3603, 0.5089], ["Ge", "4e", 0, 0.5956, 0.25]]}}, "values": {"formation_energy_eV_per_atom": -0.706, "energy_above_hull_meV_per_atom": 0, "cohesive_energy_eV_per_atom": 4.49, "band_gap_eV": 0.0, "states_at_fermi_level_per_eV_per_atom": 0.42, "unenhanced_sommerfeld_coefficient_mJ_per_K2_per_mol_of_atoms": 0.99, "density_g_per_cm3": 5.81, "volume_Å3_per_atom": 20.51, "magnetic_order": "none", "dimensions_of_bonding": 3, "is_polar": false, "nearest_neighbours_Å": {"Rh–Ge": 2.46, "Ca–Rh": 2.98}, "neighbours": {"Ca": "6 Rh at 2.98 to 3.10 Å, 4 Ge at 3.16 to 3.57 Å and 5 Ca at 3.52 to 3.67 Å", "Rh": "2 Ge at 2.46 and 2.48 Å, 2 Rh at 2.67 and 3.04 Å and 6 Ca at 2.98 to 3.10 Å", "Ge": "4 Rh (2 at 2.46 and 2 at 2.48 Å) and 8 Ca at 3.16 to 3.57 Å"}, "shortest_distances_of_other_pairs_Å": {"Ge–Ge": 3.89}, "lowest_mixture_of_other_formulas": [{"formula": "Ca2Rh3Ge", "space_group": "R-3m", "share_of_atoms": 0.533, "formation_energy_eV_per_atom": -0.68, "structure_is_from": "OQMD"}, {"formula": "Ca3Rh2Ge2", "space_group": "Pbcm", "share_of_atoms": 0.389, "formation_energy_eV_per_atom": -0.805, "structure_is_from": "Alexandria"}, {"formula": "Ca5Rh2", "space_group": "C2/c", "share_of_atoms": 0.078, "formation_energy_eV_per_atom": -0.333, "structure_is_from": "Alexandria"}], "energy_above_that_mixture_meV_per_atom": -5}, "notes_on_the_results": {"notes": ["The relaxed crystal is itself among the listed phases, one from OQMD.", "No lower state came from starting with parallel spins."]}, "run_times": {"relaxation_and_ground_state": ["The learned potential PET-MAD, first guess at the structure, which DFT may not use (10 atoms): 21 s on 4 vCPUs (AMD EPYC).", "r²SCAN single point, 2 runs (10 atoms): 14 s (144 k-points, light settings) and 18 s (48 k-points, spin-polarised) on 4 vCPUs (AMD EPYC).", "r²SCAN single point, 3 runs (10 atoms): from 11 s (144 k-points, spin-polarised, light settings) to 15 s (450 k-points) on 16 vCPUs (AMD EPYC), summing to 37 s.", "r²SCAN relaxation (10 atoms, 192 k-points, 6 steps): 15 s on 16 vCPUs (AMD EPYC).", "r²SCAN single point with band energies (10 atoms, 240 k-points, bands at 320 k-points): 28 s on 16 vCPUs (AMD EPYC).", "Together these used 25 vCPU-minutes."]}}